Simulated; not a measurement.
{"formula": "Sr8Pd2Au", "space_group": "C2/m", "property": "relaxed structure and formation energy", "method": {"name": "r²SCAN", "program": "dft", "known_error": "On alloys and other crystals with few anions or none in our tests, it missed measured formation enthalpies by 0.05 eV per atom and volumes by 1.5% on average. Its competing phases and elements may have used any of our builds. Put on one zero, their energies agreed within 0.13 meV per atom in nine of ten, but about one magnetic run in fifty ended in another state."}, "notes": ["A learned potential took the relaxation's first steps, and DFT finished it. No distortion of lower symmetry was looked for, except any that an order of spins or orbitals brings, so the crystal may be unstable against one.", "The values with spin–orbit coupling rest on a further run, with no atom moved. All the others leave it out.", "The hull is built from a list of measured and predicted phases of these elements, in the same method. Most of those were relaxed by a learned potential and then loosely by DFT, which in a few left the potential's cell as it was.", "In our tests the cohesive energies of 22 transition metals missed by 0.4 eV per atom on average, and a compound carries its elements' errors in proportion.", "The states at the Fermi level are averaged over about 0.1 eV.", "A label such as Sr1 counts that element's sites, in the structure's order.", "The formation energy is relative to fcc Sr (ferromagnetic in r²SCAN, unlike the real metal; the moments lower that metal by about 8 meV per Sr atom), fcc Pd (ferromagnetic in r²SCAN, unlike the real metal; the moments lower that metal by about 10 meV per Pd atom) and fcc Au.", "Our list of phases has no other structure of this formula, so none was compared."], "structure": {"cell": {"a": 13.555, "b": 9.496, "c": 7.471, "beta": 107.22}, "sites": [["Sr", "4i", 0.1378, 0, 0.7431], ["Sr", "4i", 0.4193, 0, 0.2395], ["Sr", "8j", 0.1477, 0.2121, 0.2614], ["Pd", "4i", 0.3069, 0, 0.5406], ["Au", "2a", 0, 0, 0]], "relaxed_in": "r²SCAN", "before_relaxation": {"source": "a calculated one from the Alexandria database", "space_group": "C2/m", "cell": {"a": 13.521, "b": 9.594, "c": 7.449, "beta": 107.31}, "sites": [["Sr", "4i", 0.1367, 0, 0.7377], ["Sr", "4i", 0.4219, 0, 0.2353], ["Sr", "8j", 0.1501, 0.211, 0.2587], ["Pd", "4i", 0.3111, 0, 0.5434], ["Au", "2a", 0, 0, 0]]}}, "values": {"formation_energy_eV_per_atom": -0.392, "energy_above_hull_meV_per_atom": 31, "cohesive_energy_eV_per_atom": 2.75, "band_gap_eV": 0.0, "states_at_fermi_level_per_eV_per_atom": 0.64, "unenhanced_sommerfeld_coefficient_mJ_per_K2_per_mol_of_atoms": 1.51, "density_g_per_cm3": 4.02, "volume_Å3_per_atom": 41.76, "magnetic_order": "none", "formation_energy_with_spin_orbit_eV_per_atom": -0.39, "band_gap_with_spin_orbit_eV": 0.0, "states_at_fermi_level_with_spin_orbit_per_eV_per_atom": 0.65, "dimensions_of_bonding": 3, "is_polar": false, "nearest_neighbours_Å": {"Sr–Au": 3.05, "Sr–Pd": 3.07}, "neighbours": {"Sr1": "1 Au at 3.05 Å, 1 Pd at 3.10 Å (Au–Sr–Pd 171°) and 2 Sr at 4.00 Å", "Sr2": "2 Pd at 3.07 and 3.59 Å and 1 Sr at 3.86 Å", "Sr3": "2 Pd at 3.08 and 3.23 Å, 1 Au at 3.09 Å and 6 Sr at 3.88 to 4.24 Å", "Pd": "7 Sr at 3.07 to 3.59 Å", "Au": "6 Sr (2 at 3.05 and 4 at 3.09 Å) [octahedron, angles 81 to 99°]"}, "lowest_mixture_of_other_formulas": [{"formula": "Sr7Pd3", "space_group": "Pnma", "share_of_atoms": 0.455, "formation_energy_eV_per_atom": -0.425, "structure_is_by_analogy": true}, {"formula": "Sr5Au2", "space_group": "C2/c", "share_of_atoms": 0.318, "formation_energy_eV_per_atom": -0.513, "structure_is_by_analogy": true}, {"formula": "Sr4Pd", "space_group": "I4/mmm", "share_of_atoms": 0.227, "formation_energy_eV_per_atom": -0.294, "structure_is_from": "OQMD"}], "energy_above_that_mixture_meV_per_atom": 31}, "notes_on_the_results": {"notes": ["The relaxation ended with a net 0.16 μB in its cell of 11 atoms, which counts as only a trace, so the final run had no spin."]}, "run_times": {"relaxation_and_ground_state": ["The learned potential PET-MAD, first guess at the structure, which DFT may not use (11 atoms): 13 s on 4 vCPUs (AMD EPYC).", "r²SCAN single point, 2 runs (11 atoms): 14 s (75 k-points, light settings) and 32 s (24 k-points, spin-polarised) on 4 vCPUs (AMD EPYC).", "r²SCAN single point (11 atoms, 75 k-points, spin-polarised, light settings): 12 s on 16 vCPUs (AMD EPYC).", "r²SCAN relaxation, 2 runs (11 atoms): 20 s (196 k-points, 3 steps) and 72 s (105 k-points, spin-polarised, 6 steps) on 16 vCPUs (AMD EPYC).", "r²SCAN single point with band energies (11 atoms, 105 k-points, bands at 151 k-points): 22 s on 16 vCPUs (AMD EPYC).", "r²SCAN single point with density of states (11 atoms, 45 k-points, 360-point k-mesh for the density of states): 11 s on 16 vCPUs (AMD EPYC).", "r²SCAN+SOC single point with density of states (11 atoms, 45 k-points, 360-point k-mesh for the density of states): 57 s on 16 vCPUs (AMD EPYC).", "Together these used 56 vCPU-minutes."]}}